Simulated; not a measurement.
{"formula": "CaAu4Al2", "space_group": "I4/mmm", "property": "orbital make-up of the electronic states", "method": {"name": "r²SCAN, with Löwdin's projections of the states", "program": "our DFT code", "known_error": "In our tests on 61 crystals, our DFT code and VASP agreed within 0.05 eV on a centre and 1 point on a share nine times in ten, but another choice of orbitals often changes a share by 10 to 60% of itself, and typically moves a centre by 0.1 eV, or by 0.3 for an early metal's d and 0.7 for a metal's p."}, "notes": ["Our DFT code projects the states on free atoms' orbitals, made orthogonal by Löwdin's method, and our own script averages over energy, so counts and shares are approximate.", "A shell's centre is the mean energy of the middle 80% of its filled states, over all its element's atoms, and its marks are the means around their 10% and 90% points. Its count includes its share of the bonds, so a formally empty shell has one too.", "Energies are from the Fermi level, and states are counted down to −12 eV, or −17 for Al 3p. A shell may have gaps between its marks, so its centre is a mean and needn't be a level. Weight in a distant band can pull a mark far out, and the centre too.", "Densities of states are of both spins, and are converged to about 5%, except beside narrow peaks and in dips. Those at the Fermi level are averaged over about 0.1 eV, so beside a steep edge they take in its tail.", "The rest of the states lies in shells that aren't named, such as most elements' outer s, or in no orbital, as between the atoms. Most metals' empty p shells aren't projected on, so their neighbours' counts and shares take in part of that weight.", "The empty d shell of Ca is projected on for the shares, and not for the counts.", "The d shell of Ca is wide enough to take in part of the neighbours' states, so its weight at the Fermi level can be too high.", "These states are calculated without spin–orbit coupling, which would split Au 5d."], "values": {"filled_shells": {"Au 5d": {"electrons_per_atom": 9.7, "centre_eV": -5.2, "lower_mark_eV": -6.6, "upper_mark_eV": -3.5}, "Al 3p": {"electrons_per_atom": 2.6, "centre_eV": -4.23, "lower_mark_eV": -7.9, "upper_mark_eV": -0.7}}, "states_at_the_fermi_level_per_eV_per_atom": 0.28, "mean_states_per_eV_per_atom_in_ranges_from_the_fermi_level": {"−1.5 to 0 eV": 0.28, "−0.3 to 0 eV": 0.29, "0 to 0.3 eV": 0.27, "0 to 1.5 eV": 0.27}, "shares_at_the_fermi_level_percent": {"Al 3p": 33, "Ca 3d": 15, "Au 5d": 14, "the rest": 39}, "states_at_the_fermi_level_per_eV_per_atom_of_its_element": {"Ca 3d": 0.29, "Au 5d": 0.068, "Al 3p": 0.32}}, "structure": {"cell": {"a": 6.851, "c": 5.442}, "sites": [["Ca", "2a", 0, 0, 0], ["Au", "8h", 0.2971, 0.2971, 0], ["Al", "4d", 0, 0.5, 0.25]], "relaxed_in": "r²SCAN", "starting_structure": "a calculated one from the Open Quantum Materials Database"}, "ground_state": {"method": "r²SCAN", "program": "our DFT code", "energy_above_hull_meV_per_atom": 29, "magnetic_order": "none"}, "notes_on_the_results": {"notes": ["Within 1.5 eV of the Fermi level the density of states, per eV and atom and averaged over about 0.1 eV, is highest (0.37) at +0.70 eV. Within 1.5 eV of the Fermi level it is lowest (0.18) at +1.35 eV."]}, "run_times": {"this_property": ["Our DFT code, r²SCAN single point with density of states, 2 runs (7 atoms, 8×8×8 k-mesh, 16×16×16 k-mesh for the density of states): 13 to 17 s each on 16 vCPUs.", "Of these, the runs added for the analysis of the shells (methods run: r²SCAN) used 4.5 vCPU-minutes.", "Of these, the runs added for the analysis of the Fermi level (methods run: r²SCAN) used 3.5 vCPU-minutes.", "A calculation may also rest on runs that weren't added for it."]}}